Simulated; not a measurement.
{"material": "amorphous Zr₀.₇Y₀.₃O₁.₈₅ on Ge", "family": "amorphous insulators on silicon, germanium and other cubic channels", "design": {"channel": "Ge", "host": "Zr", "guest": "Y", "share": 0.3, "nitrogen": 0}, "what": "one periodic stack of amorphous Zr₀.₇Y₀.₃O₁.₈₅ and Ge(001), with two interfaces", "formula": "Y12Zr28Ge88O90", "method": "A stack is periodic, with two abrupt interfaces on Ge(001), and has no native oxide, interlayer, hydrogen or fixed charge. The insulator has just enough extra anions to take the electrons of the faces' cut bonds. The insulator was melted and quenched between the faces by the learned potential PET-MAD, with every mass set to 25 u, under restraints that keep the channel whole, its back bonds free of anions, the anions apart and the film unpolarised. Then r²SCAN relaxed it for up to about eight steps at one k-point, with the channel's inner planes held, and lined up the two sides by the potentials at their atoms. The insulator's edges are medians over 6 cells of the glass alone, which PET-MAD quenched and r²SCAN relaxed. They are from PBE0 with 1/ε∞ of exact exchange, in one snapshot of PET-MAD's zero-point and 300 K vibrations. The channel's edges are HSE06's at r²SCAN's lattice, with the valence edge raised as spin–orbit coupling raises r²SCAN's. The code is our DFT code, but for the channel's lattice and spin–orbit shift and the glass's ε∞, which are VASP's.", "check_against_measurements": {"summary": "This method failed its check, against internal photoemission from one group on 12 channels and photoemission from seven groups on silicon. Between channels, a change in the insulator's conduction edge over the channel's valence edge was 0.68 eV off (root mean square), where 0.5 was allowed and predicting no change gives 0.70. A change of insulator was 0.69 eV off for electrons, against 0.64, and 0.87 for holes, against 0.92. Without silica, both were about twice as far off as predicting no change. Against internal photoemission, the conduction edges of insulators other than silica lay 0.5 eV too low on silicon, on average, and 0.5 eV too high on germanium. Barriers for holes were 0.7 eV too high on average, and Al₂O₃'s and HfO₂'s on silicon 0.9 to 2.3 eV too high. Nine of the alloy channels weren't compared, SiGe among them. The channel's gap, which the barrier for electrons subtracts, is unchecked, as are the density, the permittivity and the bonds.", "properties": {}}, "caveats": ["The potential feels no long-range field, and it sets where the ions near the interface end up, and so the interface's dipole. Melting eight pairs again in r²SCAN moved their mean barriers by up to 0.7 eV, and the standard errors leave that out.", "A stack has a gap if r²SCAN gives it over 0.3 eV at its one k-point. The others are averaged in, and the mean is unsound if they are the majority.", "By our own rule, a cell is partly crystallised if its cations' strongest Bragg peak is over half a perfect crystal's. Glassy ones have 0.15 to 0.4 of it, and some lie between.", "The hybrid's gaps of these glasses can miss those of real films by about 2 eV either way. Silica's is 9.9 eV against a measured 8.9 (Afanas'ev and Stesmans, 2000)."], "this_stack": {"electron_barrier_ev": 2.41, "hole_barrier_ev": 2.75, "r2scan_gap_at_one_k_point_ev": 0.667}, "mean_of_all_stacks": {"electron_barrier_ev": 2.369, "hole_barrier_ev": 2.79, "percent_with_a_gap": 100.0}, "partly_crystallised": false, "strongest_bragg_peak_of_the_cations": 0.49, "mean_atom_of_the_channel_faces": {"bonds_to_insulator_anions": 2.062, "bonds_to_insulator_cations": 0.0, "bonds_along_the_face": 0.0, "share_with_under_four_bonds": 0.0}, "largest_force_left_ev_angstrom": 0.075, "quench_ps": 13.8, "structure_from_learned_potential": {"lattice_angstrom": [[11.361, 0.0, 0.0], [0.0, 11.361, 0.0], [0.0, 0.0, 30.046]], "sites_fractional": [["Ge", 0.0085, 0.9912, 0.4832], ["Ge", 0.2138, 0.2217, 0.4764], ["Ge", 0.0183, 0.5284, 0.4709], ["Ge", 0.2377, 0.7235, 0.4811], ["Ge", 0.5297, 0.0145, 0.4757], ["Ge", 0.7496, 0.2323, 0.467], ["Ge", 0.5235, 0.4677, 0.4809], ["Ge", 0.7375, 0.7654, 0.4781], ["Ge", 0.1233, 0.3739, 0.4271], ["Ge", 0.3726, 0.1216, 0.432], ["Ge", 0.1254, 0.8625, 0.4311], ["Ge", 0.384, 0.6077, 0.435], ["Ge", 0.631, 0.3687, 0.422], ["Ge", 0.8866, 0.1081, 0.4273], ["Ge", 0.6231, 0.8748, 0.422], ["Ge", 0.8671, 0.6358, 0.4274], ["Ge", 0.9981, 0.2482, 0.3797], ["Ge", 0.2491, 0.9959, 0.3825], ["Ge", 0.9981, 0.7507, 0.3796], ["Ge", 0.2552, 0.4981, 0.3814], ["Ge", 0.4951, 0.2449, 0.3796], ["Ge", 0.7514, 0.9994, 0.3779], ["Ge", 0.4921, 0.7439, 0.3811], ["Ge", 0.7527, 0.5027, 0.3788], ["Ge", 0.125, 0.125, 0.3308], ["Ge", 0.375, 0.375, 0.3308], ["Ge", 0.125, 0.625, 0.3308], ["Ge", 0.375, 0.875, 0.3308], ["Ge", 0.625, 0.125, 0.3308], ["Ge", 0.875, 0.375, 0.3308], ["Ge", 0.625, 0.625, 0.3308], ["Ge", 0.875, 0.875, 0.3308], ["Ge", 0.0, 0.0, 0.2836], ["Ge", 0.25, 0.25, 0.2836], ["Ge", 0.0, 0.5, 0.2836], ["Ge", 0.25, 0.75, 0.2836], ["Ge", 0.5, 0.0, 0.2836], ["Ge", 0.75, 0.25, 0.2836], ["Ge", 0.5, 0.5, 0.2836], ["Ge", 0.75, 0.75, 0.2836], ["Ge", 0.125, 0.375, 0.2363], ["Ge", 0.375, 0.125, 0.2363], ["Ge", 0.125, 0.875, 0.2363], ["Ge", 0.375, 0.625, 0.2363], ["Ge", 0.625, 0.375, 0.2363], ["Ge", 0.875, 0.125, 0.2363], ["Ge", 0.625, 0.875, 0.2363], ["Ge", 0.875, 0.625, 0.2363], ["Ge", 0.0, 0.25, 0.1891], ["Ge", 0.25, 0.0, 0.1891], ["Ge", 0.0, 0.75, 0.1891], ["Ge", 0.25, 0.5, 0.1891], ["Ge", 0.5, 0.25, 0.1891], ["Ge", 0.75, 0.0, 0.1891], ["Ge", 0.5, 0.75, 0.1891], ["Ge", 0.75, 0.5, 0.1891], ["Ge", 0.125, 0.125, 0.1418], ["Ge", 0.375, 0.375, 0.1418], ["Ge", 0.125, 0.625, 0.1418], ["Ge", 0.375, 0.875, 0.1418], ["Ge", 0.625, 0.125, 0.1418], ["Ge", 0.875, 0.375, 0.1418], ["Ge", 0.625, 0.625, 0.1418], ["Ge", 0.875, 0.875, 0.1418], ["Ge", 0.9976, 0.0027, 0.0929], ["Ge", 0.252, 0.2557, 0.0932], ["Ge", 0.9993, 0.5047, 0.0924], ["Ge", 0.2483, 0.7591, 0.0943], ["Ge", 0.4955, 0.0047, 0.0929], ["Ge", 0.7519, 0.255, 0.0941], ["Ge", 0.4989, 0.5021, 0.0937], ["Ge", 0.7514, 0.7567, 0.0939], ["Ge", 0.1364, 0.3895, 0.0459], ["Ge", 0.3837, 0.1419, 0.044], ["Ge", 0.1311, 0.8893, 0.045], ["Ge", 0.3825, 0.642, 0.0494], ["Ge", 0.6353, 0.3876, 0.0468], ["Ge", 0.8812, 0.1384, 0.0461], ["Ge", 0.6303, 0.8877, 0.0476], ["Ge", 0.8901, 0.6494, 0.0456], ["Ge", 0.0252, 0.2515, 0.9997], ["Ge", 0.2362, 0.0371, 0.9995], ["Ge", 0.0389, 0.7492, 0.9923], ["Ge", 0.2492, 0.5374, 0.0018], ["Ge", 0.5395, 0.2444, 0.9975], ["Ge", 0.743, 0.0252, 0.0009], ["Ge", 0.5282, 0.7437, 0.0009], ["Ge", 0.7451, 0.5397, 0.004], ["Y", 0.6075, 0.1671, 0.8932], ["O", 0.8304, 0.6949, 0.5315], ["Zr", 0.377, 0.6336, 0.8387], ["O", 0.642, 0.6425, 0.978], ["Y", 0.8581, 0.1419, 0.6501], ["O", 0.4958, 0.7928, 0.9468], ["O", 0.7352, 0.5622, 0.7835], ["O", 0.629, 0.1384, 0.4879], ["O", 0.3822, 0.769, 0.6199], ["O", 0.0018, 0.3627, 0.7802], ["O", 0.6047, 0.5164, 0.6208], ["Zr", 0.6395, 0.2289, 0.7415], ["O", 0.8325, 0.5173, 0.5897], ["Zr", 0.1111, 0.4864, 0.815], ["O", 0.7316, 0.352, 0.701], ["O", 0.9885, 0.2057, 0.5986], ["O", 0.6697, 0.8242, 0.6941], ["O", 0.2553, 0.8186, 0.7178], ["Zr", 0.4799, 0.8016, 0.5567], ["O", 0.2247, 0.414, 0.7692], ["O", 0.5112, 0.6024, 0.6951], ["Zr", 0.9832, 0.6149, 0.5714], ["O", 0.269, 0.2904, 0.9267], ["O", 0.514, 0.3432, 0.7745], ["Zr", 0.8935, 0.4695, 0.8985], ["O", 0.5055, 0.0022, 0.8885], ["Y", 0.892, 0.9512, 0.8934], ["O", 0.2142, 0.9039, 0.8682], ["O", 0.4863, 0.782, 0.8545], ["O", 0.2933, 0.7124, 0.8959], ["O", 0.0534, 0.075, 0.8872], ["O", 0.9847, 0.8129, 0.8452], ["O", 0.4777, 0.1392, 0.7413], ["O", 0.9881, 0.6081, 0.7839], ["O", 0.6421, 0.1317, 0.9757], ["O", 0.0588, 0.7336, 0.6941], ["O", 0.6521, 0.1381, 0.6785], ["O", 0.2212, 0.1994, 0.8424], ["O", 0.438, 0.3672, 0.5118], ["Y", 0.1335, 0.0886, 0.5778], ["O", 0.3255, 0.4582, 0.6064], ["O", 0.2411, 0.345, 0.6827], ["O", 0.6456, 0.4923, 0.5162], ["O", 0.7595, 0.3034, 0.7866], ["Zr", 0.3773, 0.8843, 0.9028], ["O", 0.0121, 0.3451, 0.8634], ["O", 0.9767, 0.1023, 0.8039], ["O", 0.9942, 0.3119, 0.9468], ["O", 0.2392, 0.1438, 0.728], ["Zr", 0.8773, 0.2399, 0.8306], ["O", 0.0335, 0.4309, 0.6935], ["O", 0.1617, 0.9347, 0.6237], ["Zr", 0.4178, 0.1981, 0.8065], ["O", 0.6947, 0.7842, 0.785], ["O", 0.0204, 0.7999, 0.9365], ["O", 0.8879, 0.9732, 0.6826], ["O", 0.1393, 0.6324, 0.978], ["Zr", 0.0975, 0.7668, 0.7575], ["O", 0.9888, 0.9577, 0.5408], ["O", 0.5188, 0.9804, 0.5343], ["O", 0.4183, 0.9959, 0.6793], ["O", 0.8114, 0.9534, 0.9578], ["Zr", 0.9081, 0.0196, 0.747], ["Y", 0.8669, 0.4648, 0.7377], ["Y", 0.8722, 0.7814, 0.6785], ["Y", 0.6556, 0.1498, 0.5624], ["O", 0.5735, 0.1283, 0.8194], ["O", 0.7728, 0.3623, 0.871], ["O", 0.6583, 0.7917, 0.5856], ["Zr", 0.6402, 0.6726, 0.7342], ["O", 0.6027, 0.7272, 0.5061], ["O", 0.2843, 0.5889, 0.6763], ["Zr", 0.4332, 0.5988, 0.632], ["O", 0.1261, 0.1387, 0.9771], ["O", 0.8232, 0.4914, 0.9578], ["O", 0.519, 0.3015, 0.9441], ["O", 0.7445, 0.8384, 0.8651], ["O", 0.0467, 0.4488, 0.5954], ["O", 0.3025, 0.9649, 0.9553], ["O", 0.9219, 0.8353, 0.758], ["O", 0.7878, 0.621, 0.7033], ["Zr", 0.6283, 0.3577, 0.6446], ["Y", 0.3704, 0.1909, 0.6725], ["O", 0.2887, 0.1817, 0.6064], ["O", 0.3236, 0.7949, 0.5217], ["Zr", 0.3622, 0.3174, 0.5697], ["Y", 0.6289, 0.7008, 0.8996], ["Zr", 0.8219, 0.8746, 0.566], ["O", 0.7941, 0.6058, 0.8708], ["O", 0.5212, 0.2572, 0.5983], ["Zr", 0.1193, 0.7361, 0.8819], ["O", 0.489, 0.3435, 0.6857], ["O", 0.9707, 0.1764, 0.714], ["Y", 0.5921, 0.9279, 0.8201], ["O", 0.2837, 0.4815, 0.8566], ["O", 0.7994, 0.2575, 0.5228], ["Zr", 0.2068, 0.7873, 0.65], ["O", 0.7317, 0.0534, 0.7546], ["O", 0.2201, 0.2711, 0.5319], ["O", 0.1346, 0.9414, 0.7707], ["O", 0.2011, 0.6701, 0.81], ["Zr", 0.9033, 0.351, 0.5703], ["O", 0.7718, 0.0274, 0.5952], ["O", 0.1272, 0.6518, 0.6127], ["O", 0.1087, 0.6348, 0.5061], ["Zr", 0.5844, 0.9758, 0.7039], ["Zr", 0.1598, 0.4818, 0.6471], ["Zr", 0.8376, 0.7183, 0.8158], ["Zr", 0.3874, 0.4044, 0.9067], ["Zr", 0.6794, 0.6096, 0.5635], ["O", 0.4881, 0.6278, 0.5667], ["Zr", 0.1543, 0.0366, 0.8289], ["O", 0.7942, 0.1186, 0.87], ["O", 0.3367, 0.0311, 0.8052], ["O", 0.5149, 0.5462, 0.8778], ["Zr", 0.3215, 0.9752, 0.7397], ["O", 0.9149, 0.7612, 0.6068], ["O", 0.4941, 0.905, 0.7559], ["Y", 0.3915, 0.4716, 0.7309], ["O", 0.0431, 0.5708, 0.8765], ["O", 0.1259, 0.0969, 0.4974], ["O", 0.4778, 0.5848, 0.7857], ["O", 0.4807, 0.2997, 0.8604], ["Y", 0.6222, 0.4447, 0.8238], ["O", 0.3513, 0.5015, 0.9612], ["O", 0.9534, 0.4652, 0.5183], ["O", 0.7846, 0.9042, 0.5009], ["Zr", 0.1146, 0.2917, 0.7287], ["O", 0.7632, 0.28, 0.6082], ["Zr", 0.1217, 0.2329, 0.9023]]}, "structure_after_r2scan": {"lattice_angstrom": [[11.361, 0.0, 0.0], [0.0, 11.361, 0.0], [0.0, 0.0, 30.046]], "sites_fractional": [["Ge", 0.0076, 0.9847, 0.4796], ["Ge", 0.2102, 0.2166, 0.4744], ["Ge", 0.0158, 0.519, 0.4694], ["Ge", 0.2338, 0.7157, 0.4778], ["Ge", 0.5251, 0.0075, 0.4728], ["Ge", 0.7438, 0.2255, 0.4648], ["Ge", 0.5144, 0.4595, 0.4787], ["Ge", 0.7323, 0.7549, 0.4757], ["Ge", 0.1219, 0.3686, 0.4256], ["Ge", 0.3695, 0.118, 0.4315], ["Ge", 0.1245, 0.8571, 0.4293], ["Ge", 0.3814, 0.6032, 0.434], ["Ge", 0.6284, 0.3658, 0.4211], ["Ge", 0.8827, 0.1036, 0.4265], ["Ge", 0.6218, 0.8681, 0.4212], ["Ge", 0.8658, 0.6299, 0.4278], ["Ge", 0.9949, 0.2446, 0.3786], ["Ge", 0.2467, 0.994, 0.3811], ["Ge", 0.995, 0.7466, 0.3787], ["Ge", 0.2533, 0.4955, 0.38], ["Ge", 0.493, 0.2419, 0.3787], ["Ge", 0.7477, 0.9958, 0.3769], ["Ge", 0.4896, 0.7413, 0.3797], ["Ge", 0.7513, 0.5004, 0.3779], ["Ge", 0.125, 0.125, 0.3308], ["Ge", 0.375, 0.375, 0.3308], ["Ge", 0.125, 0.625, 0.3308], ["Ge", 0.375, 0.875, 0.3308], ["Ge", 0.625, 0.125, 0.3308], ["Ge", 0.875, 0.375, 0.3308], ["Ge", 0.625, 0.625, 0.3308], ["Ge", 0.875, 0.875, 0.3308], ["Ge", 0.0, 0.0, 0.2836], ["Ge", 0.25, 0.25, 0.2836], ["Ge", 0.0, 0.5, 0.2836], ["Ge", 0.25, 0.75, 0.2836], ["Ge", 0.5, 0.0, 0.2836], ["Ge", 0.75, 0.25, 0.2836], ["Ge", 0.5, 0.5, 0.2836], ["Ge", 0.75, 0.75, 0.2836], ["Ge", 0.125, 0.375, 0.2363], ["Ge", 0.375, 0.125, 0.2363], ["Ge", 0.125, 0.875, 0.2363], ["Ge", 0.375, 0.625, 0.2363], ["Ge", 0.625, 0.375, 0.2363], ["Ge", 0.875, 0.125, 0.2363], ["Ge", 0.625, 0.875, 0.2363], ["Ge", 0.875, 0.625, 0.2363], ["Ge", 0.0, 0.25, 0.1891], ["Ge", 0.25, 0.0, 0.1891], ["Ge", 0.0, 0.75, 0.1891], ["Ge", 0.25, 0.5, 0.1891], ["Ge", 0.5, 0.25, 0.1891], ["Ge", 0.75, 0.0, 0.1891], ["Ge", 0.5, 0.75, 0.1891], ["Ge", 0.75, 0.5, 0.1891], ["Ge", 0.125, 0.125, 0.1418], ["Ge", 0.375, 0.375, 0.1418], ["Ge", 0.125, 0.625, 0.1418], ["Ge", 0.375, 0.875, 0.1418], ["Ge", 0.625, 0.125, 0.1418], ["Ge", 0.875, 0.375, 0.1418], ["Ge", 0.625, 0.625, 0.1418], ["Ge", 0.875, 0.875, 0.1418], ["Ge", 0.9965, 0.0014, 0.093], ["Ge", 0.2521, 0.254, 0.093], ["Ge", 0.9996, 0.5027, 0.0925], ["Ge", 0.2484, 0.7578, 0.0942], ["Ge", 0.4948, 0.0029, 0.0931], ["Ge", 0.7509, 0.254, 0.094], ["Ge", 0.4983, 0.5003, 0.0941], ["Ge", 0.7513, 0.7554, 0.0938], ["Ge", 0.1323, 0.3835, 0.0448], ["Ge", 0.3786, 0.1349, 0.0428], ["Ge", 0.1261, 0.8834, 0.0441], ["Ge", 0.3779, 0.6352, 0.0488], ["Ge", 0.6288, 0.3812, 0.0458], ["Ge", 0.8754, 0.1324, 0.0453], ["Ge", 0.6253, 0.8818, 0.0468], ["Ge", 0.8851, 0.6422, 0.0447], ["Ge", 0.0194, 0.2443, 0.9994], ["Ge", 0.2301, 0.03, 0.998], ["Ge", 0.0342, 0.7398, 0.9918], ["Ge", 0.2454, 0.5306, 0.0007], ["Ge", 0.5338, 0.2365, 0.9964], ["Ge", 0.7369, 0.0185, 0.0002], ["Ge", 0.522, 0.7371, 0.0003], ["Ge", 0.7386, 0.5326, 0.0038], ["Y", 0.5997, 0.1539, 0.8919], ["O", 0.8243, 0.6832, 0.5295], ["Zr", 0.3661, 0.6197, 0.8376], ["O", 0.6346, 0.6354, 0.9776], ["Y", 0.8483, 0.1267, 0.6485], ["O", 0.4849, 0.7813, 0.9457], ["O", 0.7232, 0.5453, 0.7814], ["O", 0.6224, 0.1326, 0.485], ["O", 0.3721, 0.7546, 0.6174], ["O", 0.9921, 0.3457, 0.7793], ["O", 0.5961, 0.5026, 0.6183], ["Zr", 0.6313, 0.2116, 0.7408], ["O", 0.8242, 0.5052, 0.5873], ["Zr", 0.101, 0.4701, 0.8139], ["O", 0.7184, 0.3372, 0.7001], ["O", 0.9799, 0.1907, 0.5964], ["O", 0.6575, 0.8088, 0.6932], ["O", 0.2453, 0.8048, 0.716], ["Zr", 0.4729, 0.7902, 0.5552], ["O", 0.2129, 0.4012, 0.7667], ["O", 0.5027, 0.587, 0.6931], ["Zr", 0.9738, 0.6017, 0.5701], ["O", 0.2581, 0.2795, 0.9255], ["O", 0.5061, 0.33, 0.7725], ["Zr", 0.8828, 0.4538, 0.898], ["O", 0.4955, 0.9895, 0.8861], ["Y", 0.8809, 0.937, 0.8922], ["O", 0.2034, 0.8899, 0.8668], ["O", 0.4764, 0.7682, 0.8533], ["O", 0.2826, 0.6991, 0.8942], ["O", 0.0401, 0.0626, 0.8857], ["O", 0.9735, 0.7971, 0.8441], ["O", 0.4673, 0.1266, 0.7394], ["O", 0.9771, 0.5915, 0.7824], ["O", 0.6351, 0.1238, 0.9744], ["O", 0.0496, 0.7179, 0.6924], ["O", 0.6416, 0.1237, 0.677], ["O", 0.2065, 0.1872, 0.8416], ["O", 0.4248, 0.3588, 0.5076], ["Y", 0.1273, 0.0759, 0.576], ["O", 0.3159, 0.4468, 0.604], ["O", 0.2263, 0.3274, 0.6798], ["O", 0.6365, 0.4791, 0.5146], ["O", 0.7521, 0.2868, 0.7853], ["Zr", 0.3672, 0.8721, 0.9014], ["O", 0.0008, 0.3306, 0.8623], ["O", 0.9661, 0.0857, 0.802], ["O", 0.9838, 0.3025, 0.9461], ["O", 0.2272, 0.1278, 0.726], ["Zr", 0.8682, 0.224, 0.8296], ["O", 0.0213, 0.4163, 0.6925], ["O", 0.1532, 0.9208, 0.6216], ["Zr", 0.4104, 0.1845, 0.8051], ["O", 0.6868, 0.7688, 0.7837], ["O", 0.0107, 0.7875, 0.9356], ["O", 0.8769, 0.9574, 0.6809], ["O", 0.1347, 0.6245, 0.9765], ["Zr", 0.0877, 0.751, 0.7562], ["O", 0.9847, 0.9489, 0.5367], ["O", 0.5131, 0.9692, 0.5307], ["O", 0.4074, 0.9808, 0.6784], ["O", 0.7993, 0.9468, 0.9556], ["Zr", 0.8974, 0.0033, 0.7453], ["Y", 0.8556, 0.4485, 0.7369], ["Y", 0.862, 0.7654, 0.6775], ["Y", 0.6506, 0.1387, 0.5598], ["O", 0.566, 0.1151, 0.8169], ["O", 0.7627, 0.3442, 0.8703], ["O", 0.6506, 0.7813, 0.5826], ["Zr", 0.6301, 0.6566, 0.733], ["O", 0.598, 0.7125, 0.5034], ["O", 0.2757, 0.5746, 0.6747], ["Zr", 0.4245, 0.5843, 0.6301], ["O", 0.1176, 0.1301, 0.9756], ["O", 0.8104, 0.4842, 0.956], ["O", 0.5098, 0.2903, 0.9426], ["O", 0.7347, 0.8207, 0.8643], ["O", 0.0363, 0.4355, 0.5951], ["O", 0.2919, 0.9596, 0.9523], ["O", 0.913, 0.8197, 0.7558], ["O", 0.777, 0.6049, 0.7016], ["Zr", 0.6173, 0.3443, 0.6431], ["Y", 0.3576, 0.1763, 0.6711], ["O", 0.2846, 0.1686, 0.6032], ["O", 0.3193, 0.7859, 0.5188], ["Zr", 0.3558, 0.3075, 0.5674], ["Y", 0.6181, 0.6853, 0.8991], ["Zr", 0.8168, 0.8629, 0.5635], ["O", 0.7795, 0.5863, 0.8682], ["O", 0.5168, 0.2476, 0.594], ["Zr", 0.1084, 0.722, 0.8811], ["O", 0.4732, 0.3327, 0.6816], ["O", 0.9606, 0.1601, 0.7122], ["Y", 0.5855, 0.9133, 0.8196], ["O", 0.2735, 0.4665, 0.8546], ["O", 0.7941, 0.2484, 0.5206], ["Zr", 0.198, 0.7731, 0.6485], ["O", 0.7215, 0.0365, 0.7527], ["O", 0.2124, 0.2646, 0.5299], ["O", 0.1264, 0.925, 0.7699], ["O", 0.1909, 0.6548, 0.8085], ["Zr", 0.8958, 0.3378, 0.5693], ["O", 0.7662, 0.0155, 0.5924], ["O", 0.1184, 0.6386, 0.6108], ["O", 0.1072, 0.6272, 0.5017], ["Zr", 0.5733, 0.9611, 0.7031], ["Zr", 0.1486, 0.4684, 0.6467], ["Zr", 0.8273, 0.7012, 0.8152], ["Zr", 0.3781, 0.391, 0.9056], ["Zr", 0.6711, 0.5979, 0.5611], ["O", 0.4808, 0.6167, 0.5645], ["Zr", 0.1428, 0.0234, 0.828], ["O", 0.782, 0.0998, 0.867], ["O", 0.325, 0.0212, 0.804], ["O", 0.5039, 0.5322, 0.8761], ["Zr", 0.3109, 0.9607, 0.7392], ["O", 0.905, 0.7487, 0.6052], ["O", 0.4838, 0.8929, 0.7555], ["Y", 0.3824, 0.4587, 0.7297], ["O", 0.0305, 0.5571, 0.8752], ["O", 0.1237, 0.0899, 0.494], ["O", 0.4661, 0.5719, 0.784], ["O", 0.4712, 0.2855, 0.8588], ["Y", 0.6128, 0.4301, 0.8234], ["O", 0.3432, 0.4928, 0.9588], ["O", 0.9523, 0.4563, 0.5171], ["O", 0.7801, 0.893, 0.4988], ["Zr", 0.1032, 0.2767, 0.7273], ["O", 0.7559, 0.2678, 0.607], ["Zr", 0.1106, 0.2198, 0.902]]}, "definitions": "The barrier for holes is the channel's valence edge less the insulator's, and that for electrons is the insulator's conduction edge less the channel's. By our own rule, the glass's valence edge passes over one filled level for every 20 anions, which in oxides usually puts it 0.2 to 0.7 eV under the highest, and with nitrogen can put it further. Its conduction edge passes over up to as many empty levels that are spread over fewer than ten atoms.", "run_times": ["r²SCAN and HSE06 on the channel's crystal in our DFT code (8 atoms): 44 s on 16 vCPUs (Intel Xeon).", "melt, quench and vibrations of the glass with PET-MAD, 6 runs (97 atoms): 1,928 to 1,986 s each on 4 vCPUs (AMD EPYC).", "r²SCAN relaxation of the glass in our DFT code, 6 runs (97 atoms): 87 to 364 s each on 16 vCPUs (AMD EPYC, Intel Xeon).", "levels of the glass in our DFT code, once with HSE06 and twice with dielectric-dependent PBE0, 6 runs (97 atoms): 186 to 723 s each on 16 vCPUs (AMD EPYC, Intel Xeon).", "melt and quench of the insulator on the channel with PET-MAD, 10 runs (218 atoms): 545 to 1,784 s each on 16 vCPUs (AMD EPYC, Intel Xeon).", "r²SCAN relaxation of the stack in our DFT code, 10 runs (218 atoms): 170 to 434 s each on 16 vCPUs (AMD EPYC, Intel Xeon)."]}